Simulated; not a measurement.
{"formula": "Rb2CdPu3O12", "space_group": "P1", "property": "relaxed structure and formation energy", "method": {"name": "r²SCAN", "program": "dft", "known_error": "On compounds of Pa to Cm in our tests, with or without rVV10, it missed over 50 measured formation enthalpies by 0.07 to 0.08 eV per atom and 147 volumes by 2.2% on average."}, "notes": ["A learned potential took the relaxation's first steps, and DFT finished it. No distortion of lower symmetry was looked for, except any that an order of spins or orbitals brings, so the crystal may be unstable against one.", "The values with spin–orbit coupling rest on a further run, with no atom moved and the spins started along c. All the others leave it out. With Pa to Cm we haven't tested the coupling's effect on the formation energy against measurement, and it can differ much between functionals and between programs.", "The hull is built from a list of measured and predicted phases of these elements, in the same method. Most of those were relaxed by a learned potential and then loosely by DFT, which in a few left the potential's cell as it was.", "In our tests the cohesive energies of Th to Cm missed by up to 1 eV per atom.", "The density takes Pu's mass number as 244.", "A label such as Rb1 counts that element's sites, in the structure's order.", "The formation energy is relative to bcc Rb, hcp Cd, distorted δ-Pu (not its usual form, antiferromagnetic in r²SCAN, unlike the real metal) and O₂ molecules.", "Our list of phases has no other structure of this formula, so none was compared.", "A partly filled 5f shell has several states in r²SCAN, and a calculation can end in one that is up to 0.1 eV per atom above the lowest, with another gap and another ranking of the magnetic orders. An order of the 5f electrons can distort a crystal far more here than it really does: in our tests it strained a cubic one by 3.5%.", "The moments on plutonium are the spins alone, without the orbital moment, which opposes the spin and is usually as large or larger. The real moments on plutonium, and their order, may be quite different, or they may vanish.", "Plutonium has no stable isotope, so this crystal is radioactive.", "With spin–orbit coupling a gap in r²SCAN is usually too narrow, so it needn't be nearer the real one than the gap without.", "r²SCAN can choose the wrong magnetic order, or give one to a crystal that really has none."], "caution": "Some of these results are doubtful; see the notes after them.", "values": {"formation_energy_eV_per_atom": -2.301, "energy_above_hull_meV_per_atom": 46, "cohesive_energy_eV_per_atom": 4.88, "band_gap_eV": 0.88, "gap_is_direct": false, "least_direct_gap_eV": 0.94, "density_g_per_cm3": 6.05, "volume_Å3_per_atom": 18.42, "magnetic_order": "ferrimagnetic", "kind_of_order_is_decided_in_this_method": true, "net_moment_μB_per_formula_unit": 2.0, "formation_energy_with_spin_orbit_eV_per_atom": -2.388, "band_gap_with_spin_orbit_eV": 0.65, "dimensions_of_bonding": 3, "is_polar": true, "nearest_neighbours_Å": {"Pu–O": 1.83, "Cd–O": 2.24, "Rb–O": 2.97}, "neighbours": {"Rb1": "8 O at 2.97 to 3.74 Å [4 more O at 3.86 to 3.96 Å]", "Rb2": "7 O at 2.99 to 3.59 Å [2 more O at 3.80 to 3.90 Å]", "Cd": "6 O at 2.24 to 2.30 Å [CdO₆ octahedron, angles 84 to 98°]", "Pu1": "6 O at 1.83 to 2.31 Å [PuO₆ octahedron, uneven bonds, angles 87 to 94°]", "Pu2": "6 O (4 at 1.86 to 1.93 and 2 at 2.22 Å) [PuO₆ octahedron, uneven bonds, angles 86 to 94°]", "Pu3": "6 O at 1.87 to 2.13 Å [PuO₆ octahedron, uneven bonds, angles 86 to 93°]", "O1": "2 Pu at 1.93 and 2.31 Å (140° apart) and 2 Rb at 3.20 and 3.71 Å", "O2": "2 Pu at 2.08 and 2.13 Å (141° apart) and 2 Rb at 3.01 and 3.74 Å", "O3": "1 Pu at 1.85 Å, 1 Cd at 2.30 Å and 1 Rb at 2.99 Å", "O4": "1 Pu at 1.83 Å and 1 Cd at 2.26 Å", "O5": "2 Pu at 2.06 and 2.13 Å (144° apart)", "O6": "2 Pu at 1.92 and 2.30 Å (141° apart)", "O7": "1 Pu at 1.87 Å, 1 Cd at 2.24 Å and 2 Rb at 3.45 and 3.59 Å", "O8": "1 Pu at 1.86 Å, 1 Cd at 2.25 Å and 1 Rb at 3.36 Å", "O9": "2 Pu at 1.99 and 2.22 Å (145° apart) and 1 Rb at 3.34 Å", "O10": "1 Pu at 1.87 Å, 1 Cd at 2.27 Å and 2 Rb at 2.98 and 3.58 Å", "O11": "2 Pu at 2.00 and 2.22 Å (142° apart) and 2 Rb at 2.97 and 3.26 Å", "O12": "1 Pu at 1.88 Å, 1 Cd at 2.26 Å and 2 Rb at 2.99 and 3.33 Å"}, "shortest_distances_of_other_pairs_Å": {"Cd–Pu": 3.76, "Rb–Pu": 3.97, "Pu–Pu": 3.97}, "lowest_mixture_of_other_formulas": [{"formula": "RbPuO4", "space_group": "P2_1/c", "share_of_atoms": 0.667, "formation_energy_eV_per_atom": -2.411, "structure_is_by_analogy": true}, {"formula": "CdPuO4", "space_group": "Cmmm", "share_of_atoms": 0.333, "formation_energy_eV_per_atom": -2.216, "structure_is_by_analogy": true}], "energy_above_that_mixture_meV_per_atom": 46}, "structure": {"cell": {"a": 7.56, "b": 7.582, "c": 7.596, "alpha": 63.69, "beta": 63.37, "gamma": 63.35}, "sites": [["Rb", "1a", 0, 0, 0], ["Rb", "1a", 0.278, 0.2168, 0.2555], ["Cd", "1a", 0.7433, 0.5812, 0.5821], ["Pu", "1a", 0.2483, 0.579, 0.5786], ["Pu", "1a", 0.7492, 0.5773, 0.0791], ["Pu", "1a", 0.7501, 0.079, 0.5772], ["O", "1a", 0.0396, 0.5028, 0.9183], ["O", "1a", 0.0665, 0.887, 0.502], ["O", "1a", 0.0946, 0.5122, 0.4988], ["O", "1a", 0.399, 0.6476, 0.6585], ["O", "1a", 0.4357, 0.2751, 0.6454], ["O", "1a", 0.4613, 0.649, 0.2421], ["O", "1a", 0.6754, 0.9226, 0.5042], ["O", "1a", 0.6865, 0.4938, 0.9231], ["O", "1a", 0.6942, 0.9008, 0.8694], ["O", "1a", 0.8174, 0.6537, 0.2376], ["O", "1a", 0.8216, 0.253, 0.2821], ["O", "1a", 0.8323, 0.2371, 0.6424]], "relaxed_in": "r²SCAN", "before_relaxation": {"source": "a calculated one from the Alexandria database", "space_group": "R-3m", "cell": {"a": 7.964, "c": 18.237}, "sites": [["Rb", "6c", 0, 0, 0.3776], ["Cd", "3a", 0, 0, 0], ["Pu", "9d", 0.5, 0, 0.5], ["O", "18h", 0.128, 0.872, 0.1814], ["O", "18h", 0.1433, 0.8567, 0.9353]]}}, "notes_on_the_results": {"notes": ["The crystal's relaxation began in space group R-3m with 18 atoms in the primitive cell, and didn't keep that symmetry.", "Through its 6 O, Cd shares corners with 6 Pu. Through its 6 O, each Pu shares corners with 2 Cd and 4 Pu (Pu–O–Pu 140 to 145°). That count leaves out Rb.", "Against the structure on which the magnetic orders were first compared, the lowest one's relaxation strains the crystal by up to 1.6% and shifts atoms by up to 0.76 Å.", "The band gap is indirect, from the zone-boundary point k = (0.5, 0, 0) to the zone-boundary point k = (0.5, 0.5, 0.5). Both edges of the gap belong to the majority spin. The least direct gap within one spin lies at the zone-boundary point k = (0.5, 0.5, 0.5). r²SCAN puts the filled 5f levels of plutonium too high and the empty ones too low, so the real gap may be much wider than r²SCAN's, as it was by 1.5 to 2 eV in our tests of three dioxides. Here k is in the reciprocal axes of the conventional cell."]}, "run_times": {"relaxation_and_ground_state": ["The learned potential PET-OMat, first guess at the structure, which DFT may not use (18 atoms): 8 s on 4 vCPUs (Intel Xeon).", "r²SCAN single point, 3 runs (18 atoms): from 33 s (108 k-points, light settings) to 54 s (98 k-points, spin-polarised, light settings) on 4 vCPUs (Intel Xeon), summing to 2.1 min.", "r²SCAN single point, 22 runs (spin-polarised): from 13 s (18 atoms, 128 k-points, light settings) to 8.2 min (36 atoms, 54 k-points, light settings) on 16 vCPUs, summing to 43 min.", "r²SCAN relaxation, 4 runs (spin-polarised): from 60 s (18 atoms, 5×5×5 k-mesh, 8 steps) to 41 min (36 atoms, 60 k-points, 24 steps) on 16 vCPUs, summing to 61 min.", "r²SCAN single point with band energies, 3 runs (18 atoms, spin-polarised): from 72 s (48 k-points, bands at 16 k-points) to 6.0 min (5×5×5 k-mesh, bands at 230 k-points) on 16 vCPUs (Intel Xeon), summing to 11 min.", "r²SCAN+SOC single point with band energies, 2 runs (18 atoms, 48 k-points): 12 min (bands at 16 k-points) and 46 min (with a search for the band edges over many further k-points) on 16 vCPUs (Intel Xeon).", "Together these used 46 vCPU-hours."]}}